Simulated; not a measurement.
{"material": "amorphous B₅₈Si₃₂P₁₀ oxide", "family": "silicate glasses and oxynitrides", "design": {"base": "B", "second": "Si", "second_percent": 32, "third": "P", "third_percent": 10, "fourth": null, "fourth_percent": 0, "nitrogen": 0}, "nominal_atomic_percent": {"B": 21.01, "O": 63.77, "P": 3.62, "Si": 11.59}, "method": "One cell of this glass, which learned potentials quenched from the melt and DFT then relaxed. One cell's values scatter about the glass's. Springs kept the hot anions from pairing. So fast a quench leaves more disorder than a real glass has, and the composition may really crystallise or unmix. VASP then calculated the cells in r²SCAN+rVV10 at one k-point, without spin. A cell counts as relaxed if no force is over 0.15 eV/Å. A learned potential proposes how the ions follow a strain or a field, and directions in which it slides are pinned. That can leave one cell's modulus a fifth too high. The moduli are Voigt's averages, an upper bound. Neighbours are counted within 1.32 times the cation's usual distance to its three nearest anions, and their means are over the cations. The mean bond length averages each kind of bond's median. The formation energy is from the elements' crystals and molecules, whose runs had their own cutoff and k-meshes, with no correction. The electrons' responses are plain r²SCAN's. The spectrum is of independent electrons on a finer mesh, with the empty bands raised by HSE06's shift. Tauc's line is fitted where α is 30,000 to 200,000 per cm, and no gap is given where it ends well below the cells' lowest transitions. The index is at 633 nm, from ε∞ in a finite field, with that spectrum's dispersion.", "check_against_measurements": {"summary": "Against measurements on dense films and bulk glasses of oxides and oxynitrides, this method's mean error, and its root-mean-square error in a change, were: density 1% low and 5% (45 cases); Young's modulus 18% low and 21% (29 cases); index 1% high and 3% (34 cases); dielectric constant κ 3% low and 37% (76 cases); Tauc gap 13% low and 23% (31 cases, and 1 with no value). Over amorphous materials of all sorts, they were 1% high and 2% for 50 bond lengths, and 1% high and 13% for 53 coordination numbers. No formation energy or thermal conductivity was compared.", "properties": {"density": {"bar": "met", "least_change_taken_as_resolved": "12%"}, "Young's modulus": {"bar": "missed, with an error in a change of 21% (23% among films), against a bar of 11% and 64% for predicting no change", "least_change_taken_as_resolved": "26%"}, "refractive index": {"bar": "missed, with an error in a change of 4.1% among films, against a bar of 3.5% and 19% for predicting no change", "least_change_taken_as_resolved": "7%"}, "dielectric constant κ": {"bar": "missed, with an error in a change of 37% (45% among films), against a bar of 15% and 90% for predicting no change", "least_change_taken_as_resolved": "57%"}, "Tauc gap": {"bar": "missed, with an error in a change of 23%, against a bar of 9% and 39% for predicting no change", "least_change_taken_as_resolved": "26%"}, "mean bond length": {"bar": "missed, with an error in a change of 2.7% among films, against a bar of 2% and 22% for predicting no change", "least_change_taken_as_resolved": "4%"}, "mean coordination number": {"bar": "missed, with an error in a change of 13% (15% among films), against a bar of 10% and 69% for predicting no change", "least_change_taken_as_resolved": "17%"}}}, "atoms_in_the_cell": {"B": 21, "O": 63, "P": 3, "Si": 12}, "density_g_per_cm3": 1.996, "youngs_modulus_gpa": 25.879, "mean_coordination": 3.444, "mean_bond_length_angstrom": 1.481, "formation_energy_ev_per_atom": -2.671, "static_dielectric_constant": 3.548, "refractive_index": 1.458, "tauc_gap_ev": 8.163, "bulk_modulus_gpa": 16.088, "shear_modulus_gpa": 10.503, "electronic_dielectric_constant": 2.103, "hse06_gap_between_levels_at_gamma_ev": 7.21, "failures": [], "structure_from_the_learned_potential": {"cubic_cell_side_angstrom": 11.054, "positions_angstrom": {"B": [[2.707, 4.945, 5.093], [5.713, 5.798, 1.5], [10.724, 8.258, 5.485], [5.439, 3.467, 7.861], [7.725, 6.088, 9.476], [1.942, 5.064, 7.465], [9.205, 10.144, 4.848], [10.445, 3.888, 3.577], [4.146, 4.954, 3.138], [2.203, 7.62, 0.448], [1.772, 8.826, 4.231], [9.242, 8.725, 1.36], [3.721, 9.541, 11.006], [0.951, 5.66, 3.315], [0.251, 7.531, 1.732], [9.425, 1.207, 9.389], [7.412, 7.4, 0.508], [6.277, 7.445, 5.071], [3.914, 8.194, 5.08], [0.228, 1.736, 2.848], [6.971, 9.65, 4.009]], "O": [[6.687, 3.129, 8.506], [10.029, 0.491, 10.383], [9.785, 4.5, 4.614], [9.802, 8.931, 4.746], [6.325, 9.748, 8.707], [7.458, 1.269, 6.307], [6.988, 0.259, 10.609], [2.951, 10.704, 7.916], [4.844, 0.667, 9.46], [7.948, 8.572, 0.983], [2.833, 10.449, 10.502], [7.603, 6.254, 8.08], [9.715, 0.036, 5.68], [2.446, 1.813, 9.333], [9.957, 7.622, 1.77], [3.353, 8.352, 0.456], [5.607, 4.943, 7.265], [9.335, 0.64, 8.157], [0.948, 6.888, 2.738], [2.719, 0.205, 5.4], [2.915, 3.796, 10.914], [9.829, 9.939, 1.412], [0.064, 1.074, 1.682], [5.414, 5.302, 2.756], [1.846, 4.318, 8.59], [5.816, 10.117, 3.468], [10.345, 6.837, 8.956], [5.838, 1.157, 1.798], [4.872, 5.59, 0.437], [7.989, 4.882, 10.017], [1.356, 1.554, 3.595], [5.094, 9.752, 10.956], [5.182, 2.632, 6.743], [0.993, 8.151, 0.771], [6.866, 2.84, 0.113], [8.491, 1.177, 1.413], [0.992, 8.291, 5.216], [1.588, 5.46, 4.511], [8.964, 2.475, 9.641], [0.191, 4.651, 2.78], [5.657, 1.571, 4.376], [3.773, 8.925, 6.217], [2.702, 4.65, 6.428], [8.082, 10.438, 4.101], [6.825, 6.561, 1.403], [10.263, 7.433, 6.494], [3.879, 4.705, 4.443], [5.152, 0.037, 6.399], [10.304, 2.566, 3.342], [7.053, 8.401, 4.54], [3.023, 8.269, 4.061], [9.767, 2.555, 6.432], [3.66, 0.412, 2.963], [2.295, 6.292, 0.161], [1.455, 9.962, 3.534], [7.87, 4.351, 6.404], [10.25, 5.031, 7.172], [1.268, 6.284, 7.378], [3.122, 4.879, 2.228], [7.506, 7.184, 10.221], [6.997, 6.475, 5.741], [4.382, 3.584, 8.787], [4.947, 7.319, 4.968]], "P": [[10.779, 6.453, 7.622], [5.868, 10.562, 9.822], [6.953, 5.487, 6.91]], "Si": [[2.929, 3.367, 9.352], [3.222, 0.417, 9.296], [9.456, 4.086, 6.129], [5.259, 0.571, 3.176], [5.884, 1.428, 5.99], [7.593, 3.329, 9.79], [7.034, 1.381, 0.77], [9.015, 1.131, 6.654], [2.307, 0.273, 3.838], [3.313, 5.136, 0.628], [9.844, 0.417, 0.931], [3.659, 10.513, 6.488]]}}, "structure_relaxed_by_dft": {"cubic_cell_side_angstrom": 11.146, "positions_angstrom": {"B": [[2.764, 4.999, 5.116], [5.756, 5.931, 1.497], [10.794, 8.276, 5.537], [5.491, 3.478, 7.917], [7.778, 6.105, 9.523], [1.961, 5.047, 7.481], [9.248, 10.186, 4.935], [10.574, 3.915, 3.616], [4.21, 5.046, 3.155], [2.248, 7.723, 0.52], [1.785, 8.872, 4.295], [9.326, 8.825, 1.335], [3.776, 9.629, 11.071], [0.967, 5.729, 3.364], [0.255, 7.631, 1.783], [9.469, 1.234, 9.482], [7.488, 7.479, 0.44], [6.304, 7.495, 5.143], [3.909, 8.271, 5.188], [0.243, 1.736, 2.85], [7.015, 9.696, 4.047]], "O": [[6.738, 3.155, 8.578], [10.064, 0.513, 10.482], [9.893, 4.508, 4.654], [9.855, 8.976, 4.847], [6.451, 9.915, 8.795], [7.497, 1.246, 6.386], [7.016, 0.281, 10.744], [2.988, 10.885, 7.974], [4.904, 0.681, 9.547], [8.061, 8.649, 0.882], [2.894, 10.539, 10.556], [7.655, 6.238, 8.121], [9.741, 11.14, 5.774], [2.518, 1.854, 9.464], [10.05, 7.736, 1.772], [3.397, 8.46, 0.472], [5.668, 4.942, 7.282], [9.385, 0.685, 8.24], [0.919, 6.965, 2.798], [2.75, 0.256, 5.441], [2.972, 3.902, 10.961], [9.873, 10.058, 1.439], [0.031, 1.087, 1.681], [5.46, 5.472, 2.773], [1.88, 4.312, 8.616], [5.877, 10.195, 3.49], [10.446, 6.816, 8.978], [5.897, 1.176, 1.849], [4.913, 5.681, 0.443], [8.031, 4.908, 10.092], [1.384, 1.523, 3.573], [5.153, 9.826, 10.996], [5.232, 2.62, 6.812], [1.039, 8.256, 0.854], [6.894, 2.861, 0.11], [8.543, 1.209, 1.425], [0.969, 8.33, 5.25], [1.655, 5.529, 4.529], [8.996, 2.496, 9.743], [0.23, 4.698, 2.837], [5.713, 1.55, 4.433], [3.712, 9.05, 6.288], [2.732, 4.655, 6.442], [8.136, 10.472, 4.164], [6.867, 6.694, 1.366], [10.351, 7.399, 6.515], [3.949, 4.8, 4.466], [5.185, 0.018, 6.442], [10.447, 2.594, 3.363], [7.07, 8.431, 4.556], [3.034, 8.294, 4.149], [9.798, 2.546, 6.448], [3.714, 0.398, 3.012], [2.33, 6.387, 0.258], [1.508, 10.028, 3.61], [7.931, 4.38, 6.409], [10.313, 5.012, 7.213], [1.249, 6.248, 7.38], [3.2, 4.891, 2.235], [7.575, 7.218, 10.25], [7.028, 6.507, 5.792], [4.429, 3.625, 8.835], [4.967, 7.422, 5.146]], "P": [[10.862, 6.428, 7.643], [5.936, 10.682, 9.911], [7.008, 5.499, 6.937]], "Si": [[2.981, 3.414, 9.418], [3.276, 0.451, 9.379], [9.515, 4.086, 6.154], [5.315, 0.561, 3.219], [5.927, 1.411, 6.053], [7.628, 3.353, 9.878], [7.076, 1.414, 0.798], [9.057, 1.122, 6.723], [2.346, 0.266, 3.873], [3.358, 5.207, 0.64], [9.894, 0.438, 0.941], [3.669, 10.644, 6.541]]}}, "run_times": ["melt and quench on the learned potential PET-MAD-S 1.6 (with VASP's single points, to correct its pressure), 6 runs (97 to 102 atoms): 6,607 to 7,105 s each on 4 vCPUs (AMD EPYC).", "r²SCAN+rVV10 relaxation in VASP, 6 runs (97 to 102 atoms): 278 to 677 s each on 16 vCPUs (AMD EPYC, Intel Xeon).", "r²SCAN response to a field in VASP, 4 runs (97 to 99 atoms): 1,355 to 3,193 s each on 16 vCPUs (AMD EPYC).", "r²SCAN+rVV10 force constants in VASP, 4 runs (97 to 99 atoms): 450 to 1,608 s each on 16 vCPUs (AMD EPYC, Intel Xeon).", "r²SCAN+rVV10 elastic constants in VASP, 6 runs (97 to 102 atoms): 678 to 1,790 s each on 16 vCPUs (AMD EPYC, Intel Xeon).", "HSE06 levels in VASP, 4 runs (97 to 99 atoms): 92 to 203 s each on 16 vCPUs (AMD EPYC, Intel Xeon).", "r²SCAN optical spectrum in VASP, 4 runs (97 to 99 atoms): 551 to 809 s each on 16 vCPUs (AMD EPYC).", "r²SCAN response to a field in VASP (again, by damped steps, as the Born charges had missed their sum rule), 2 runs (97 to 99 atoms): 1,861 to 2,899 s each on 16 vCPUs (AMD EPYC)."]}